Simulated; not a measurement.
{"material": "amorphous Si₃₇Te₃₉Se₂₄", "family": "selector and phase-change alloys", "design": {"base": "Te", "second": "Si", "second_percent": 37, "third": "Se", "third_percent": 24, "fourth": null, "fourth_percent": 0}, "nominal_atomic_percent": {"Se": 24.0, "Si": 37.0, "Te": 39.0}, "method": "One cell of this glass, which learned potentials quenched from the melt and DFT then relaxed. One cell's values scatter about the glass's. The melts were cooled under a load, which was chosen to bring six trial glasses near their measured densities. So fast a quench leaves more disorder than a real glass has, and the composition may really crystallise or unmix. VASP then calculated the cells in r²SCAN+rVV10 at one k-point, without spin. A cell counts as relaxed if no force is over 0.15 eV/Å. A learned potential proposes how the ions follow a strain or a field, and directions in which it slides are pinned. That can leave one cell's modulus a fifth too high. The moduli are Voigt's averages, an upper bound. Neighbours are counted within 0.4 Å of the sum of their covalent radii but not across four-membered rings, and their means are over the atoms. The mean bond length averages each kind of bond's median. The formation energy is from the elements' crystals and molecules, whose runs had their own cutoff and k-meshes, with no correction. The electrons' responses are plain r²SCAN's. The spectrum is of independent electrons on a finer mesh, with the empty bands raised by HSE06's shift. Tauc's line is fitted where α is 100,000 to 400,000 per cm. The index is at 1550 nm, from that spectrum alone. The index leaves out the defects' absorption, below the Tauc gap or under 0.25 eV in r²SCAN. A nearly gapless cell's index can be a fifth from the others'.", "check_against_measurements": {"summary": "Against measurements on chalcogenide films and glasses, this method's mean error, and its root-mean-square error in a change, were: density 3% low and 4% (32 cases, and 1 with no value); Young's modulus 14% low and 20% (32 cases); index 7% high and 11% (18 cases); dielectric constant κ 4% high and 24% (8 cases, and 2 with no value); Tauc gap 22% low and 29% (27 cases). Over amorphous materials of all sorts, they were 1% high and 2% for 50 bond lengths, and 1% high and 13% for 53 coordination numbers. Between like materials the Tauc gap did no better than predicting no change. There were too few cases to judge dielectric constant κ. No formation energy or thermal conductivity was compared.", "properties": {"density": {"bar": "met", "least_change_taken_as_resolved": "10%"}, "Young's modulus": {"bar": "missed, with an error in a change of 20%, against a bar of 13% and 44% for predicting no change", "least_change_taken_as_resolved": "22%"}, "refractive index": {"bar": "missed, with an error in a change of 11%, against a bar of 3.5% and 22% for predicting no change", "least_change_taken_as_resolved": "13%"}, "mean bond length": {"bar": "missed, with an error in a change of 2.7% among films, against a bar of 2% and 22% for predicting no change", "least_change_taken_as_resolved": "4%"}, "mean coordination number": {"bar": "missed, with an error in a change of 13% (15% among films), against a bar of 10% and 69% for predicting no change", "least_change_taken_as_resolved": "17%"}}, "failed": {"Tauc gap, between like materials": "an error in a change of 29%, against a bar of 9% and 24% for predicting no change"}}, "atoms_in_the_cell": {"Se": 24, "Si": 37, "Te": 39}, "density_g_per_cm3": 3.876, "youngs_modulus_gpa": 18.375, "mean_coordination": 2.78, "mean_bond_length_angstrom": 2.442, "formation_energy_ev_per_atom": -0.116, "static_dielectric_constant": 8.065, "refractive_index": 2.631, "tauc_gap_ev": 1.424, "bulk_modulus_gpa": 14.077, "shear_modulus_gpa": 7.164, "electronic_dielectric_constant": 6.882, "hse06_gap_between_levels_at_gamma_ev": 1.042, "failures": [], "structure_from_the_learned_potential": {"cubic_cell_side_angstrom": 15.002, "positions_angstrom": {"Se": [[6.559, 6.134, 1.145], [14.807, 14.092, 14.946], [1.626, 10.838, 7.986], [3.126, 8.134, 14.166], [12.569, 0.331, 12.063], [11.846, 11.718, 10.835], [6.483, 6.119, 12.624], [5.058, 10.746, 7.272], [0.959, 5.055, 5.899], [9.106, 11.941, 8.112], [13.849, 4.346, 2.138], [9.664, 7.955, 1.607], [6.8, 13.455, 13.941], [6.672, 11.484, 10.693], [7.721, 6.093, 4.453], [3.376, 7.497, 7.182], [9.139, 14.083, 10.954], [2.213, 2.739, 3.063], [9.882, 6.113, 7.921], [11.992, 1.542, 0.579], [6.033, 2.839, 2.759], [14.653, 3.367, 12.899], [0.435, 12.31, 4.291], [6.003, 0.657, 10.957]], "Si": [[5.873, 0.63, 3.37], [5.856, 11.599, 12.831], [11.348, 12.172, 8.64], [6.175, 9.235, 10.553], [7.641, 5.046, 10.959], [1.164, 7.251, 6.644], [13.266, 1.27, 4.094], [0.618, 1.033, 0.859], [2.205, 0.5, 2.546], [1.835, 6.361, 13.45], [8.511, 6.097, 2.305], [1.381, 2.617, 14.255], [11.123, 13.557, 12.022], [1.146, 9.341, 14.067], [10.96, 4.431, 8.971], [2.038, 10.573, 4.359], [7.316, 8.26, 12.324], [5.93, 6.932, 3.234], [1.418, 14.373, 4.477], [3.103, 11.403, 6.299], [11.03, 10.859, 5.489], [8.712, 6.807, 9.788], [5.324, 0.622, 5.703], [10.768, 14.68, 5.994], [7.169, 1.768, 9.301], [9.061, 3.458, 12.008], [11.846, 2.923, 4.95], [14.995, 4.682, 7.932], [13.777, 2.049, 1.934], [3.439, 9.485, 8.353], [7.603, 14.941, 12.413], [4.183, 3.519, 3.904], [10.642, 8.47, 3.58], [1.461, 3.357, 11.47], [9.607, 12.661, 5.984], [12.732, 14.795, 14.307], [11.862, 4.587, 3.294]], "Te": [[3.488, 12.463, 13.362], [11.013, 4.499, 13.15], [8.338, 1.874, 13.85], [2.793, 1.488, 12.508], [3.24, 14.04, 6.295], [12.014, 10.53, 3.198], [11.052, 12.916, 14.433], [14.637, 7.034, 8.709], [6.213, 4.069, 9.066], [12.747, 3.407, 7.404], [7.06, 14.988, 7.426], [2.342, 4.705, 0.298], [9.678, 2.005, 5.801], [1.05, 2.676, 9.081], [3.689, 5.964, 3.811], [7.783, 12.374, 4.247], [9.829, 2.178, 9.861], [3.269, 10.083, 2.231], [9.167, 9.139, 5.506], [0.329, 8.686, 4.744], [6.744, 9.695, 14.298], [8.161, 14.774, 2.875], [12.101, 14.54, 8.14], [9.855, 4.032, 1.816], [0.489, 10.478, 1.155], [11.995, 14.143, 3.859], [0.058, 0.992, 5.832], [9.721, 8.292, 11.552], [12.017, 6.642, 4.681], [5.819, 9.365, 3.597], [14.577, 7.485, 13.33], [3.701, 9.009, 10.783], [12.735, 10.541, 7.308], [6.972, 8.088, 8.472], [2.656, 5.527, 11.221], [4.239, 2.779, 6.324], [12.433, 5.28, 10.807], [4.315, 14.273, 1.933], [1.247, 11.199, 12.31]]}}, "structure_relaxed_by_dft": {"cubic_cell_side_angstrom": 15.021, "positions_angstrom": {"Se": [[6.591, 6.183, 1.178], [14.86, 14.21, 14.911], [1.607, 10.911, 7.984], [3.044, 8.255, 14.199], [12.498, 0.349, 12.053], [11.923, 11.752, 10.81], [6.358, 5.963, 12.685], [5.052, 10.878, 7.363], [1.098, 5.135, 5.88], [9.179, 11.923, 8.086], [13.824, 4.386, 2.106], [9.731, 7.944, 1.606], [6.964, 13.248, 14.025], [6.799, 11.309, 10.736], [7.773, 6.2, 4.484], [3.412, 7.604, 7.219], [9.109, 13.956, 10.969], [2.236, 2.807, 3.004], [9.988, 6.094, 8.03], [11.999, 1.576, 0.531], [6.105, 2.864, 2.771], [14.688, 3.302, 12.896], [0.425, 12.373, 4.306], [5.726, 15.004, 11.009]], "Si": [[5.894, 0.644, 3.35], [5.917, 11.516, 12.848], [11.414, 12.2, 8.631], [6.169, 9.103, 10.576], [7.514, 4.881, 10.995], [1.226, 7.339, 6.609], [13.287, 1.296, 4.074], [0.62, 1.11, 0.857], [2.213, 0.56, 2.519], [1.722, 6.516, 13.487], [8.548, 6.115, 2.332], [1.401, 2.718, 14.314], [11.095, 13.554, 12.016], [1.093, 9.518, 14.138], [11.152, 4.44, 9.117], [2.054, 10.659, 4.358], [7.201, 8.075, 12.377], [5.971, 6.994, 3.265], [1.446, 14.422, 4.441], [3.109, 11.468, 6.324], [11.166, 10.928, 5.478], [8.628, 6.614, 9.807], [5.351, 0.616, 5.686], [10.788, 14.713, 5.979], [7.0, 1.412, 9.621], [9.079, 3.366, 11.85], [11.885, 2.939, 4.981], [0.078, 4.724, 7.878], [13.769, 2.088, 1.908], [3.435, 9.589, 8.408], [7.502, 14.771, 12.392], [4.23, 3.528, 3.869], [10.683, 8.495, 3.576], [1.505, 3.448, 11.5], [9.673, 12.671, 5.96], [12.757, 14.849, 14.274], [11.854, 4.578, 3.301]], "Te": [[3.576, 12.495, 13.346], [11.126, 4.27, 13.012], [8.21, 1.815, 13.693], [3.02, 1.763, 12.631], [3.21, 14.087, 6.275], [12.117, 10.506, 3.178], [11.169, 12.884, 14.431], [14.677, 7.079, 8.63], [5.797, 3.685, 9.556], [12.854, 3.439, 7.382], [7.011, 15.013, 7.423], [2.177, 4.892, 0.346], [9.7, 2.0, 5.742], [1.151, 2.748, 9.108], [3.758, 5.997, 3.841], [7.964, 12.292, 4.13], [9.718, 2.35, 9.618], [3.341, 10.176, 2.277], [9.26, 9.231, 5.522], [0.37, 8.739, 4.69], [6.635, 9.553, 14.329], [8.166, 14.753, 2.828], [12.137, 14.57, 8.11], [9.809, 4.003, 1.892], [0.518, 10.664, 1.216], [11.988, 14.21, 3.801], [0.074, 1.017, 5.785], [9.61, 8.062, 11.639], [11.904, 6.603, 4.749], [5.828, 9.419, 3.691], [14.497, 7.697, 13.414], [3.677, 9.113, 10.842], [12.848, 10.586, 7.316], [6.939, 7.965, 8.478], [2.51, 5.711, 11.231], [4.295, 2.79, 6.282], [12.515, 5.54, 10.948], [4.324, 14.464, 1.762], [1.282, 11.319, 12.336]]}}, "run_times": ["melt and quench on a learned NEP in LAMMPS, and an anneal on PET-MAD-S 1.6, 6 runs (100 atoms): 1,126 to 1,448 s each on 4 vCPUs (AMD EPYC).", "r²SCAN+rVV10 relaxation in VASP, 6 runs (100 atoms): 1,002 to 1,678 s each on 16 vCPUs (AMD EPYC).", "r²SCAN response to a field in VASP, 3 runs (100 atoms): 1,133 to 5,865 s each on 16 vCPUs (AMD EPYC, Intel Xeon).", "r²SCAN+rVV10 force constants in VASP, 3 runs (100 atoms): 659 to 737 s each on 16 vCPUs (AMD EPYC, Intel Xeon).", "r²SCAN+rVV10 elastic constants in VASP, 6 runs (100 atoms): 641 to 1,568 s each on 16 vCPUs (AMD EPYC, Intel Xeon).", "HSE06 levels in VASP, 4 runs (100 atoms): 188 to 323 s each on 16 vCPUs (AMD EPYC).", "r²SCAN optical spectrum in VASP, 4 runs (100 atoms): 420 to 650 s each on 16 vCPUs (AMD EPYC, Intel Xeon).", "r²SCAN response to a field in VASP, with no result: 107 s on 16 vCPUs (AMD EPYC)."]}